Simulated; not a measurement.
{"formula": "Ge3Te2Se", "space_group": "P3m1", "property": "spontaneous polarisation and its reversal", "method": {"name": "r²SCAN+rVV10, with a search for a non-polar structure from which the Berry phase could be followed, at 0 K", "program": "The DFT code, with our own scripts for that search", "known_error": "In our tests on eight crystals a second program repeated the reference's energy within about 4 meV per atom, but those references all had sound paths to their crystals, and lay less than 200 meV per atom above them."}, "notes": ["The reference was relaxed with its symmetry held, and is given with its own axes, origin and order of sites.", "The search went on to far references, which take a large shear, or a shift of over 1.2 Å for some atom or 0.56 Å as a root mean square.", "Of four far references that were found, DFT was given only the one that a learned potential, PET-OMat, chose after relaxing each itself. No value here is the potential's.", "Spin–orbit coupling, which the path leaves out, may narrow the gap along it, and if it closes the gap the polarisation doesn't hold.", "The remaining notes are on the crystal's structure and ground state.", "Without spin–orbit coupling, a narrow gap in r²SCAN+rVV10 of a compound of Sb, Te, Hg or Tl can be too wide as well as too narrow.", "With spin–orbit coupling a gap in r²SCAN+rVV10 is usually too narrow, so it needn't be nearer the real one than the gap without."], "caution": "The crystal's structure or ground state is in some doubt; see the notes after the results.", "values": {"spontaneous_polarisation_μC_per_cm2": null, "switching_barrier_upper_bound_meV_per_atom": null, "polar_well_depth_upper_bound_meV_per_atom": 19.7, "ideal_switching_field_upper_bound_MV_per_cm": null, "reference_energy_above_the_crystal_meV_per_atom": 19.7, "reference_structure": {"space_group": "P-3m1", "cell": {"a": 4.118, "c": 10.044}, "sites": [["Ge", "1a", 0, 0, 0], ["Ge", "2d", "1/3", "2/3", 0.3473], ["Te", "2d", "1/3", "2/3", 0.8261], ["Se", "1b", 0, 0, 0.5]]}}, "structure": {"cell": {"a": 4.093, "c": 10.596}, "sites": [["Ge", "1a", 0, 0, 0], ["Ge", "1b", "1/3", "2/3", 0.309], ["Ge", "1c", "2/3", "1/3", 0.6558], ["Te", "1a", 0, 0, 0.4506], ["Te", "1b", "1/3", "2/3", 0.797], ["Se", "1c", "2/3", "1/3", 0.1179]], "relaxed_in": "r²SCAN+rVV10", "starting_structure": "a calculated one from the Open Quantum Materials Database"}, "ground_state": {"method": "r²SCAN+rVV10", "program": "dft", "energy_above_hull_meV_per_atom": 45, "magnetic_order": "none"}, "notes_on_the_results": {"notes": ["No firm polarisation or barrier is given. The reference is a non-polar structure halfway to the reversed crystal, but it has no gap, or one under 0.15 eV, in r²SCAN+rVV10 (whose gaps are usually too narrow). Followed across the little gap that is left, its path gives a polarisation of 71.5 μC/cm² along +c and a barrier of 22.2 meV per atom, which are too unsure to be given as values. Each atom is taken straight to a nearby place of its kind in the reversed copy, so routes on which a group turns far, and most on which layers slide, aren't tried.", "A far one, in space group C222, lies 288 meV per atom above the crystal. It gives no polarisation, since it has no gap, or one under 0.15 eV, in r²SCAN+rVV10 (whose gaps are usually too narrow).", "The remaining notes are on the crystal's structure and ground state.", "Learned potentials relaxed some other structures of this formula and put them higher, and DFT didn't calculate them, so one may still be lower."]}, "run_times": {"this_property": ["r²SCAN+rVV10 relaxation, 2 runs (6 atoms): 10 s (144 k-points, 5 steps) and 27 s (147 k-points, 10 steps) on 4 vCPUs (AMD EPYC).", "r²SCAN+rVV10 relaxation, 2 runs (6 atoms): 19 s (300 k-points, 10 steps) and 19 s (576 k-points, 6 steps) on 16 vCPUs (AMD EPYC).", "r²SCAN+rVV10 single point, 2 runs (6 atoms): 7 s (243 k-points) and 23 s (576 k-points) on 4 vCPUs (AMD EPYC).", "r²SCAN+rVV10 single point with band energies, 3 runs (6 atoms, 144 k-points): from 7 s (bands at 27 k-points) to 13 s (bands at 112 k-points) on 4 vCPUs (AMD EPYC), summing to 28 s.", "r²SCAN+rVV10 single point with Berry-phase polarisation, 5 runs (6 atoms, 400 k-points): 35 to 53 s each on 4 vCPUs (AMD EPYC), summing to 3.8 min.", "The learned potential PET-OMat, screening of polarisation-switching paths (6 atoms, 4 paths): 17 s on 4 vCPUs (AMD EPYC).", "Together these used 33 vCPU-minutes."]}}